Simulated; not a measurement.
{"formula": "C12H21N2NaS", "space_group": "P-1", "property": "Seebeck coefficient against doping and temperature", "of": {"carriers": "electrons"}, "method": {"name": "Boltzmann equation at a constant relaxation time, on r²SCAN's bands with spin–orbit coupling and without rVV10", "program": "The DFT code and BoltzTraP2 26.3.1", "known_error": "In our only tests with gaps over 1 eV in r²SCAN, on three oxides and TiCoSb, whose gaps reach 2.2 eV, it fell short of all 14 measured coefficients, typically by a third. Our checks add no k-points between the lines that a note describes, so a value can occasionally be off by several times what they show, above all where many bands cross near an edge, as in a supercell."}, "notes": ["Each mass is that of one parabolic band with as many electrons and the same conductivity or Seebeck coefficient.", "While one sign of carrier conducts, the coefficient depends on how the relaxation time changes with energy, and not on its length. The second set of values has scattering in proportion to the density of states, which in doped crystals missed measurements by more, nearly always falling short, and sometimes had the wrong sign.", "Doping only moves the Fermi level in the static crystal's bands, which is crude at 10²¹ per cm³. Phonon drag and polarons are left out, and whether the crystal can be so doped or so heated isn't calculated.", "The remaining notes are on the crystal's structure and ground state.", "The gap in r²SCAN+rVV10 is typically 20 to 30% too narrow, by our tests."], "caution": "Some of these results are doubtful; see the notes after them.", "values": {"net_doping_per_cm3": [1e+18, 1e+19, 1e+20, 1e+21], "seebeck_coefficient_microvolt_per_K": {"300 K": [-701, -502, -302, -86], "600 K": [-741, -543, -344, -143], "900 K": [-783, -585, -386, -192]}, "seebeck_coefficient_with_scattering_by_density_of_states_microvolt_per_K": {"300 K": [-691, -492, -293, -85], "600 K": [-745, -547, -349, -153], "900 K": [-803, -605, -407, -218]}, "seebeck_coefficient_by_axis_microvolt_per_K": {"best conducting": {"300 K": [-703, -504, -304, -88], "600 K": [-741, -542, -343, -142], "900 K": [-779, -581, -382, -187]}, "second": {"300 K": [-694, -496, -296, -80], "600 K": [-741, -543, -344, -146], "900 K": [-792, -593, -395, -204]}, "third": {"300 K": [-690, -491, -292, -82], "600 K": [-752, -554, -356, -164], "900 K": [-811, -613, -415, -226]}}, "conductivity_over_relaxation_time_1e18_per_ohm_m_s": {"300 K": [0.001, 0.01, 0.099, 0.72], "600 K": [0.00054, 0.0054, 0.053, 0.43], "900 K": [0.0004, 0.004, 0.039, 0.34]}, "conductivity_over_relaxation_time_by_axis_1e18_per_ohm_m_s": {"best conducting": {"300 K": [0.0023, 0.023, 0.22, 1.7], "600 K": [0.0013, 0.012, 0.12, 0.99], "900 K": [0.00091, 0.009, 0.089, 0.78]}, "second": {"300 K": [0.00062, 0.0062, 0.06, 0.42], "600 K": [0.00032, 0.0032, 0.031, 0.25], "900 K": [0.00024, 0.0024, 0.024, 0.21]}, "third": {"300 K": [0.00012, 0.0012, 0.012, 0.079], "600 K": [6.4e-05, 0.00064, 0.0062, 0.051], "900 K": [5.1e-05, 0.00051, 0.0051, 0.046]}}, "fermi_level_above_the_conduction_band_bottom_eV": {"300 K": [-0.18, -0.12, -0.06, 0.01], "600 K": [-0.39, -0.27, -0.15, -0.02], "900 K": [-0.61, -0.44, -0.26, -0.06]}, "conductivity_mass_in_electron_masses": {"300 K": [28, 28, 29, 39], "600 K": [52, 52, 53, 65], "900 K": [71, 71, 72, 82]}, "seebeck_mass_in_electron_masses": {"300 K": [5.0, 5.0, 4.8, 3.0], "600 K": [3.4, 3.4, 3.4, 2.9], "900 K": [3.1, 3.1, 3.1, 3.0]}, "highest_power_factor_over_relaxation_time_1e10_W_per_m_K2_s": {"300 K": 1.2, "600 K": 1.0, "900 K": 1.3}, "doping_at_that_power_factor_per_cm3": {"300 K": 3e+20, "600 K": 5e+20, "900 K": 1e+21}, "seebeck_coefficient_at_that_power_factor_microvolt_per_K": {"300 K": -202, "600 K": -200, "900 K": -192}, "gap_of_these_bands_eV": 3.3}, "structure": {"cell": {"a": 5.891, "b": 10.936, "c": 11.636, "alpha": 62.13, "beta": 87.03, "gamma": 81.14}, "sites": [["Na", "2i", 0.2085, 0.1532, 0.4073], ["C", "2i", 0.0148, 0.1109, 0.8023], ["C", "2i", 0.0204, 0.8911, 0.3139], ["C", "2i", 0.0787, 0.5211, 0.6971], ["C", "2i", 0.169, 0.8552, 0.1327], ["C", "2i", 0.1754, 0.2178, 0.0876], ["C", "2i", 0.2359, 0.4093, 0.1206], ["C", "2i", 0.2416, 0.8589, 0.3703], ["C", "2i", 0.2565, 0.4448, 0.4256], ["C", "2i", 0.2977, 0.4606, 0.2139], ["C", "2i", 0.3892, 0.8239, 0.1862], ["C", "2i", 0.425, 0.8258, 0.3023], ["C", "2i", 0.4578, 0.7807, 0.8383], ["N", "2i", 0.1603, 0.4123, 0.3314], ["N", "2i", 0.2954, 0.2583, 0.1681], ["H", "2i", -0.0097, 0.2359, 0.0993], ["H", "2i", 0.0511, 0.4354, 0.1008], ["H", "2i", 0.0936, 0.4064, 0.7377], ["H", "2i", 0.1257, 0.077, 0.6403], ["H", "2i", 0.1572, 0.5447, 0.7658], ["H", "2i", 0.1406, 0.855, 0.0415], ["H", "2i", 0.1873, 0.0836, 0.8436], ["H", "2i", 0.1758, 0.5627, 0.608], ["H", "2i", 0.1593, 0.4034, 0.5149], ["H", "2i", 0.2277, 0.1071, 0.1167], ["H", "2i", 0.2124, 0.2788, -0.0165], ["H", "2i", 0.2484, 0.5585, 0.3887], ["H", "2i", 0.2778, 0.576, 0.1621], ["H", "2i", 0.3181, 0.4666, 0.0263], ["H", "2i", 0.3622, 0.7514, 0.7795], ["H", "2i", 0.3998, 0.73, 0.9397], ["H", "2i", 0.435, 0.395, 0.4478], ["H", "2i", 0.4025, 0.1995, 0.6574], ["H", "2i", 0.4184, 0.8939, 0.8005], ["H", "2i", 0.4778, 0.4229, 0.2454], ["H", "2i", 0.4648, 0.2029, 0.8629], ["S", "2i", 0.2879, 0.8598, 0.5177]], "relaxed_in": "r²SCAN+rVV10", "starting_structure": "a measured one from the Crystallography Open Database"}, "ground_state": {"method": "r²SCAN+rVV10", "program": "dft", "energy_above_hull_meV_per_atom": 129, "magnetic_order": "none"}, "notes_on_the_results": {"notes": ["The electrons are so heavy that they may hop rather than move in bands, which the calculation assumes.", "The bands have a gap of 3.30 eV, against a gap of 3.30 eV without spin–orbit coupling.", "Within 0.3 eV of their bottom, the conduction bands have minima at the zone-boundary point k = (0, 0, 0.5) (one valley), at the zone-boundary point k = (0, 0.5, 0.5) (one valley, 0.10 eV higher), at Γ (one valley, 0.23 eV higher) and at the zone-boundary point k = (0, 0.5, 0) (one valley, 0.28 eV higher). Here k is in the reciprocal axes of the conventional cell. Valleys with a barrier of under 15 meV between them count as one. Where two bands cross, the interpolation can make the crossing look like a valley.", "The sums count the calculated bands' states within 1.2 eV of the band edges, with BoltzTraP2's limit on the Fermi function's argument (fd._FD_XMAX) set to 60. For the second set, our script finds the mean squared velocity at each energy in bins of 0.005 meV, on up to eight randomly shifted k-meshes.", "BoltzTraP2 interpolated the bands from 146 k-points that symmetry leaves distinct, and misses further points near the edges by about 1 meV. The crystal's lattice planes lie up to 10.3 Å apart, so each k-point near a band edge was put on a line of 12 across the zone, at right angles to those planes. As a check, the sums were repeated with lines of half as many, and with a Fourier series that is smoother from one line to the next, each time with other random shifts. That changes the given tables of Seebeck coefficients and conductivities by 3% or less, with a coefficient's size taken as at least 86 μV/K and at most 500.", "The values without an axis are for grains of all orientations side by side. In so low a symmetry the axes are the conductivity's principal ones, which are found anew at each doping and temperature. It can conduct under 5% as well along the third as it does at best, so the coefficient there is of little use.", "The highest power factor is sought among the dopings of 10¹⁷ to 10²¹ per cm³ that give the coefficient the carriers' own sign, and leave the Fermi level within 0.5 eV of the gap. At 900 K it is still rising at one of those limits.", "The remaining notes are on the crystal's structure and ground state.", "Its volume ends 6% smaller than in the measured structure from which it began. The calculation leaves out thermal and zero-point expansion."]}, "run_times": {"this_property": ["r²SCAN single point, 2 runs (74 atoms): 8 s (16 k-points) and 32 s (72 k-points) on 16 vCPUs (AMD EPYC).", "r²SCAN single point with band energies, 3 runs (74 atoms, 16 k-points): from 14 s (bands at 15 k-points) to 37 s (bands at 82 k-points) on 16 vCPUs (AMD EPYC), summing to 76 s.", "r²SCAN+SOC single point with band energies, 2 runs (74 atoms, 16 k-points): 77 s (bands at 37 k-points) and 2.4 min (bands at 40 k-points) on 16 vCPUs (Intel Xeon).", "r²SCAN+SOC single point with band energies (74 atoms, 16 k-points, bands at 115 k-points): 4.2 min on 16 vCPUs (Intel Xeon).", "BoltzTraP2, band interpolation and Boltzmann transport, 3 runs (74 atoms, 11 bands): from 14 s to 16 s (both of those: 146 irreducible k-points) on 4 vCPUs (AMD EPYC), summing to 44 s.", "BoltzTraP2, band interpolation and search for valleys (74 atoms, 11 bands, 37 irreducible k-points): 2 s on 4 vCPUs (Intel Xeon).", "Together these used 2.7 vCPU-hours."]}}